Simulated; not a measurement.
{"formula": "Mg2Cu2Ge", "space_group": "C2/c", "property": "plasma frequency and Fermi velocity", "method": {"name": "r²SCAN", "program": "The DFT code and BoltzTraP2 26.3.1", "known_error": "In our tests on 28 metals, its plasma frequencies missed the measured ones by 13% in the median and were mostly too high, most of all in the magnets Fe and FeSn, at 1.7 and 2.6 times the measured."}, "notes": ["BoltzTraP2 interpolated the bands from 2769 irreducible k-points. The sums over the Fermi surface are at 300 K, without spin–orbit coupling. The plasma frequency is Drude's, unscreened. All electrons are taken to have one mean free path λ, which isn't calculated. Correlations that make electrons heavier are left out."], "structure": {"cell": {"a": 8.827, "b": 5.764, "c": 6.662, "beta": 110.29}, "sites": [["Mg", "8f", 0.1669, 0.0838, 0.1522], ["Cu", "8f", 0.1079, 0.3437, 0.4551], ["Ge", "4e", 0, 0.6996, 0.25]], "relaxed_in": "r²SCAN", "starting_structure": "a calculated one from the Alexandria database"}, "values": {"plasma_frequency_eV": 4.94, "rms_fermi_velocity_1e5_m_per_s": 7.82, "resistivity_times_mean_free_path_1e-16_ohm_m2": 16.6, "lowest_plasma_frequency_eV": 3.87, "highest_plasma_frequency_eV": 5.56, "resistivity_times_mean_free_path_along_best_axis_1e-16_ohm_m2": 13.1, "resistivity_times_mean_free_path_along_worst_axis_1e-16_ohm_m2": 25.3}, "ground_state": {"method": "r²SCAN", "program": "dft", "energy_above_hull_meV_per_atom": 95, "magnetic_order": "none"}, "notes_on_the_results": {"notes": ["The plasma frequency is 5.56 eV along b, 5.23 at 8° from [10−1] and 3.87 at 9° from [101], with a root mean square of 4.94. On their own k-mesh, these sums have 0.24 states per eV and atom at the Fermi level.", "The resistivity times λ is 13.1 × 10⁻¹⁶ Ω m² along b, 15.3 at 9° from [10−1] and 25.3 at 8° from [101], with a harmonic mean of 16.6."]}, "run_times": {"this_property": ["r²SCAN single point with band energies, 9 runs (10 atoms, 300 k-points): from 10 s (bands at 140 k-points) to 28 s (bands at 923 k-points) on 16 vCPUs, summing to 3.0 min.", "BoltzTraP2, band interpolation and Boltzmann transport, 4 runs (10 atoms, 4 bands): from 6 s (140 irreducible k-points) to 44 s (2,769 irreducible k-points) on 4 vCPUs (AMD EPYC), summing to 66 s.", "Together these used 53 vCPU-minutes."]}}